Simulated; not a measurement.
{"formula": "Nb4Rh5As5", "space_group": "I-4", "property": "refractive index and optical absorption", "method": {"name": "r²SCAN by independent particles, moved to HSE06's gap, without excitons, local fields, phonons or spin–orbit coupling", "program": "dft", "known_error": "In our tests on 54 crystals with direct gaps over 1.2 eV, it missed the refractive index measured below the gap by 3% on average, while Abbe numbers were about a quarter too high, and absorption near the edge was often only half the measured."}, "notes": ["The onsets share the error of HSE06's gap. In our tests on 13 compounds of Ru, Rh or Os without moments, to which it gave under 2.3 eV, HSE06's gap was always wider than the measured one, by 0.35 eV on average.", "Coordinates of k are in the reciprocal axes of the conventional cell."], "caution": "Some of these results are doubtful; see the notes after them.", "structure": {"cell": {"a": 9.31, "c": 5.96}, "sites": [["Nb", "8g", 0.0991, 0.2008, 0.2519], ["Rh", "2a", 0, 0, 0], ["Rh", "8g", 0.1063, 0.7108, 0.4863], ["As", "2c", 0, 0.5, 0.25], ["As", "8g", 0.0935, 0.2102, 0.7534]], "relaxed_in": "r²SCAN", "starting_structure": "a calculated one from the Open Quantum Materials Database"}, "values": {"refractive_index_at_long_wavelengths": 4.08, "electronic_permittivity": 16.6, "refractive_index_at_589_nm": 5.27, "refractive_index_at_589_nm_by_polarisation": {"across c": 5.31, "along c": 5.19}, "birefringence_at_long_wavelengths": 0.01, "birefringence_at_589_nm": 0.125, "abbe_number": null, "onset_of_direct_absorption_at_1_per_μm_eV": 1.87, "onset_above_band_gap_eV": 0.4, "onset_of_direct_absorption_at_10_per_μm_eV": 2.15, "direct_absorption_at_589_nm_per_μm": 8.0, "efficiency_of_an_ideal_solar_cell_0.5_μm_thick_by_direct_absorption_percent": 19.5}, "ground_state": {"method": "r²SCAN", "program": "dft", "energy_above_hull_meV_per_atom": 17, "magnetic_order": "none"}, "notes_on_the_results": {"notes": ["Every transition is moved up by 0.53 eV, which makes the least direct gap 1.74 eV, as in HSE06. The band gap in HSE06 is 1.47 eV, and without phonons nothing is absorbed between the two.", "The transition across r²SCAN's least direct gap, at the zone-boundary point k = (0.5, 0.5, 0), is weak: its Kane energy 2|p|²/m is 0.01 eV, as a mean over polarisations (0.02 across c and 0.00 along c). The first transition at that point whose mean Kane energy is 1 eV or more lies 1.03 eV higher.", "The polarisations' onsets lie close together: their spread, from where one reaches 1 per μm to where all do, is 0.01 eV.", "Up to 9 eV, the mean ε₂, smoothed, has a peak of 30 at 3.1 eV.", "Light of 589 nm lies above the direct gap, so the index there is the real part of a complex one, which we haven't tested and which can change fast with the wavelength. The mean index rises by 0.5532 from 656 to 486 nm, for an Abbe number of 7.7, which doesn't count, since the crystal absorbs at or near those wavelengths.", "Sunlight (AM1.5G) offers 30.1 mA/cm² above the band gap of 1.47 eV, of which a film 500 nm thick on a mirror, with no reflection at its front, absorbs 18.3 by direct transitions. With only the radiative loss of a perfect absorber with that gap, a film's efficiency would be 19.5%.", "The remaining notes are on the crystal's structure and ground state.", "At its size, the gap in r²SCAN is typically 20 to 40% too narrow, by our tests, and can be under half the real one."]}, "run_times": {"this_property": ["HSE06 single point with band energies (14 atoms, 81 k-points, bands at 4 k-points): 85 s on 16 vCPUs (AMD EPYC).", "r²SCAN single point with independent-particle optics, 2 runs (14 atoms, 81 k-points): 41 s (1 k-point for the optics, 65 empty bands) and 13 min (97 empty bands) on 4 vCPUs (AMD EPYC).", "Together these used 78 vCPU-minutes."]}}